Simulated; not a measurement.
{"formula": "LaCo3Zn2", "space_group": "P6/mmm", "property": "relaxed structure and formation energy", "method": {"name": "r²SCAN", "program": "dft", "known_error": "On magnetic metals in our tests, it missed measured formation enthalpies by 0.08 eV per atom and volumes by 2% on average. Its competing phases and elements may have used any of our builds. Put on one zero, their energies agreed within 0.13 meV per atom in nine of ten, but about one magnetic run in fifty ended in another state."}, "notes": ["A learned potential took the relaxation's first steps, and DFT finished it. No distortion of lower symmetry was looked for, except any that an order of spins or orbitals brings, so the crystal may be unstable against one.", "The hull is built from a list of measured and predicted phases of these elements, in the same method. Most of those were relaxed by a learned potential and then loosely by DFT, which in a few left the potential's cell as it was.", "In our tests the cohesive energies of 22 transition metals missed by 0.4 eV per atom on average, and a compound carries its elements' errors in proportion.", "The states at the Fermi level are averaged over about 0.1 eV.", "The formation energy is relative to double hcp La, ferromagnetic fcc Co (lower in r²SCAN than its usual form) and hcp Zn.", "Our list of phases has no other structure of this formula, so none was compared.", "r²SCAN puts the magnetic metals Cr, Fe and Co too low in energy beside many of their compounds, so one that has been made can seem unstable, most of all where that element is among its competing phases. In our tests, the formation energies of CoSb, Co₂P, Zr₂Co, HfCo₂, FeGe, FeSi and Cr₃Si lay about 0.1 to 0.2 eV per atom above measured ones, but those of Pt's alloys with Cr or Fe (CrPt₃, FePt, FePt₃ and Fe₃Pt) lay about as far below.", "r²SCAN can give a metal moments that are too large, or that the real one lacks, and can choose the wrong order."], "values": {"formation_energy_eV_per_atom": -0.101, "energy_above_hull_meV_per_atom": 99, "cohesive_energy_eV_per_atom": 3.61, "band_gap_eV": 0.0, "states_at_fermi_level_per_eV_per_atom": 0.41, "unenhanced_sommerfeld_coefficient_mJ_per_K2_per_mol_of_atoms": 0.98, "density_g_per_cm3": 7.87, "volume_Å3_per_atom": 15.71, "magnetic_order": "ferromagnetic", "kind_of_order_is_decided_in_this_method": true, "net_moment_μB_per_formula_unit": 4.17, "dimensions_of_bonding": 3, "is_polar": false, "nearest_neighbours_Å": {"Co–Zn": 2.54, "La–Zn": 2.96}, "neighbours": {"La": "6 Zn at 2.96 Å and 12 Co at 3.30 Å", "Co": "4 Zn at 2.54 Å, 4 Co at 2.56 Å and 4 La at 3.30 Å [icosahedron]", "Zn": "6 Co at 2.54 Å, 3 La at 2.96 Å and 3 Zn at 2.96 Å"}, "lowest_mixture_of_other_formulas": [{"formula": "LaZn2", "space_group": "Imma", "share_of_atoms": 0.5, "formation_energy_eV_per_atom": -0.4, "structure_is_from": "the Materials Project"}, {"formula": "Co", "share_of_atoms": 0.5}], "energy_above_that_mixture_meV_per_atom": 99}, "structure": {"cell": {"a": 5.128, "c": 4.139}, "sites": [["La", "1a", 0, 0, 0], ["Co", "3g", 0.5, 0, 0.5], ["Zn", "2c", "1/3", "2/3", 0]], "relaxed_in": "r²SCAN", "before_relaxation": {"source": "a calculated one from the Alexandria database", "space_group": "P6/mmm", "cell": {"a": 5.208, "c": 3.992}, "sites": [["La", "1a", 0, 0, 0], ["Co", "3g", 0.5, 0, 0.5], ["Zn", "2c", "1/3", "2/3", 0]]}}, "notes_on_the_results": {"notes": ["The relaxed crystal is itself among the listed phases, one built by analogy with a form of LaNi₃Zn₂."]}, "run_times": {"relaxation_and_ground_state": ["The learned potential PET-OMat, first guess at the structure, which DFT may not use (6 atoms): 10 s on 4 vCPUs (AMD EPYC).", "r²SCAN single point, 7 runs: from 5 s (6 atoms, 640 k-points, light settings) to 16 s (6 atoms, 640 k-points, spin-polarised, light settings) on 4 vCPUs (AMD EPYC), summing to 67 s.", "r²SCAN single point, 7 runs (12 atoms, spin-polarised): from 11 s (320 k-points, light settings) to 29 s (480 k-points) on 16 vCPUs (AMD EPYC), summing to 1.9 min.", "r²SCAN relaxation (6 atoms, 490 k-points, spin-polarised, 6 steps): 15 s on 4 vCPUs (AMD EPYC).", "r²SCAN relaxation, 2 runs (12 atoms, spin-polarised): 20 s (600 k-points, 5 steps) and 26 s (320 k-points, 7 steps) on 16 vCPUs (AMD EPYC).", "r²SCAN single point with band energies (6 atoms, 1,200 k-points, bands at 209 k-points, spin-polarised): 9 s on 16 vCPUs (AMD EPYC).", "Together these used 50 vCPU-minutes."]}}